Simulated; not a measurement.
{"formula": "MgZnSn2As4", "space_group": "I-4", "property": "electronic permittivity and Born charges", "method": {"name": "HSE06 perturbation theory, with the ions held, on the structure from r²SCAN+rVV10", "program": "dft", "known_error": "In our tests of HSE06 on 19 crystals without moments, the electronic permittivity was typically 2% from the measured one, and at worst 35% too low."}, "notes": ["The structure's stability wasn't tested in HSE06.", "The values leave out spin–orbit coupling."], "caution": "Some of these results are doubtful; see the notes after them.", "structure": {"cell": {"a": 5.942, "c": 11.85}, "sites": [["Mg", "2a", 0, 0, 0], ["Zn", "2c", 0, 0.5, 0.25], ["Sn", "2b", 0, 0, 0.5], ["Sn", "2d", 0, 0.5, 0.75], ["As", "8g", 0.2375, 0.2592, 0.1288]], "relaxed_in": "r²SCAN+rVV10", "starting_structure": "a calculated one from the Open Quantum Materials Database"}, "values": {"electronic_permittivity": null, "refractive_index": null, "principal_refractive_indices": null, "birefringence": null, "reflectance_below_the_gap": null, "electronic_polarisability_Å3_per_formula_unit": null, "electronic_permittivity_tensor": null, "born_charges_e": null}, "ground_state": {"method": "r²SCAN+rVV10", "program": "dft", "energy_above_hull_meV_per_atom": 8, "magnetic_order": "none"}, "notes_on_the_results": {"notes": ["The numbers that follow are only as calculated, and are too unsure to count as results. The response to a field didn't converge with the k-points of our usual mesh, and no finer one was run.", "Electronic permittivity ε∞, with the ions held: 9.69 in the plane of a and b and 10.07 along c, with a mean of 9.82. Well below the gap and above the vibrations, the mean gives a refractive index of 3.134, and the birefringence is 0.061, with the higher index for a field along c.", "Born charges in e, as means over directions: Mg +1.79, Zn +1.99 (principal values +1.77, +2.11 and +2.11), Sn1 +2.33 (principal values +2.13, +2.13 and +2.74), Sn2 +2.39, As −2.13 (principal values −2.40, −2.11 and −1.88).", "Where the gap without exact exchange is narrow or closed, as it is here, HSE06's electronic permittivity can be far off.", "The remaining notes are on the crystal's structure and ground state.", "At its size, the gap in r²SCAN+rVV10 is typically 20 to 40% too narrow, by our tests, and can be under half the real one."]}, "run_times": {"this_property": ["HSE06 single point (8 atoms, 36 k-points): 34 s on 16 vCPUs (AMD EPYC).", "HSE06 DFPT permittivity and Born charges with their ground state (8 atoms, 36 k-points): 9.7 min on 16 vCPUs (AMD EPYC).", "Together these used 2.7 vCPU-hours."]}}